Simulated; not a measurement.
{"title": "Selective deposition: the packing of a layer of butanal on Cu₂O(100) with 5.6 bridging OH per nm² (a model of copper's native oxide)", "series": [{"series": "Selective deposition: a layer of butanal on each surface", "what_changes": "the surface"}, {"series": "Selective deposition: a layer of each inhibitor on Cu₂O(100) with 5.6 bridging OH per nm² (a model of copper's native oxide)", "what_changes": "the inhibitor"}], "layer": "a layer of C₄H₈O from butanal, held by C–O and O–Cu bonds", "equation": "butanal → C₄H₈O*", "notation": "A star marks what is bound to the surface.", "method": {"slab": "The slab was cut from the bulk crystal, with 4 planes of Cu, and an H on each outer O of both sides, so that every Cu is Cu(I) with two bonds. The whole slab was relaxed, and its lower half then held. Three anneals of 1.5 ps from 550 K in r²SCAN+rVV10 found no lower form. For this record DFT relaxed all but the 56 held atoms of the slab's 120 (Cu₆₄H₁₆O₄₀), in a periodic cell of 11.96 by 11.96 Å at 90° (1.43 nm²) that is 30 Å high.", "dft": "Plane-wave PAW DFT, with a cutoff of 540 eV (around which the plane waves fade out), the Γ point alone, Gaussian smearing of 0.01 eV and a dipole correction. Each gas is one molecule in a box, at the same cutoff. Structures were converged on r²SCAN+rVV10's own forces, nearly always to 0.04 eV/Å, and to 0.1 unless a doubt says otherwise, by our optimiser, in which a learned potential only chooses the next point. Each energy is then a single point with a search for lower electronic states, magnetic ones included. The values in HSE06-D3(BJ), optB88-vdW and rev-vdW-DF2 are such single points on r²SCAN+rVV10's structures, and not those methods' own minima or saddles.", "form": "Its form is the product of a first reaction on the clean face: addition of its C=O across an anion and a cation of the face's. Our rule on r²SCAN+rVV10's rates picked it as the likeliest to last, of the forms that were calculated.", "search": "Molecules were added one at a time, from 639 starts in all, which the potential PET-MAD (PET-MAD-S 1.6, learned from r²SCAN without spin), with D3(BJ) added, relaxed and ranked. In that search each took the lowest site that was left, and the earlier ones kept theirs, though DFT may have preferred other sites at each coverage. The best were also annealed from 450 K with a second learned potential. At each listed coverage DFT took a few steps from the best few of each search, and relaxed the lowest. A lower packing may exist."}, "known_errors": ["This method's transition states missed our check against measurements: r²SCAN+rVV10 put 18 of 19, mostly of small molecules on silicon and metals, lower against the gas than experiments do, and was off by 0.38 eV on average (76% of their mean size, or 3.7 decades in a rate at 250 °C), and rev-vdW-DF2 by 0.30 eV (59%). A second check judged r²SCAN+rVV10's mean errors by pass marks that we fixed beforehand. Its measurements are mostly of small molecules, and its desorptions mostly of weakly bound ones, near 200 K. The 55 free-energy barriers to desorption from metals were 22% off, mostly too high, which passes, but is no better than guessing one value for all (rev-vdW-DF2 was 30% off, mostly too low, and misses). Without Au and Ag r²SCAN+rVV10's error is 32%, which would miss. The 31 on bare oxides and graphite were 18% off, which passes (rev-vdW-DF2 was 29% off, and misses). The 20 prefactors of desorption were 1.5 decades off, mostly too high, which only just passes, but is no better than guessing one value for all. The 16 free-energy barriers to a first reaction on metals were 26% off, mostly too low, which misses (rev-vdW-DF2 was 26% off, mostly too low, and misses). The 14 free-energy barriers to a layer's decomposition on metals were 51% off, mostly too high, which misses, and is no better than guessing one value for all (rev-vdW-DF2 was 50% off, and misses). The worst was four times too high, in a perfect layer that left its fragments no free site, and 3 more layers gave no value. The 10 chances that a precursor reacts at a collision were 4.2 decades off, too high in 8, which misses, and is no better than guessing one value for all (rev-vdW-DF2 was 4.0 decades off, too high in 8, and misses). About half of those references are our estimates from the dose that saturates a face, whereas the calculation is for its best site. The 12 chances that H₂ or CH₄ reacts at a collision with a metal were 1.6 decades off, too high in 12, which passes (rev-vdW-DF2 was 1.0 decades off, too high in 10, and passes). The 43 full layers' densities were 27% off, which misses. On metals the outcome was right for 42 of 43 molecules that react on heating, and 18 of 27 that leave whole, which misses. Another 5 of its slowest cases hadn't ended. No rate was checked for a precursor of Mo, Ru or Hf, on a native oxide, or for any precursor on a layer.", "Of 30 random early layers that were searched again, twice as hard and from another seed, 28 (nine on conductors) were compared in r²SCAN+rVV10, as the other two had since been given another form. The full layer's count changed in 10 (36%), by one molecule in seven and by two in three, so its density is rough. At the same coverage the mean energy of adding moved by 0.05 eV on average (4% of its mean size), either way. The first molecule's moved by over 0.1 eV in five, and by 0.69 eV (32%) at most.", "A real native oxide is disordered, can have Cu(II) at its top, and has the metal beneath it. This slab has none of those, and no Cu that lacks a bond.", "Every molecule takes one form, that of the first on the clean face, and counts only if it lies about as close to the face as that. Later reactions, such as further bonds to the face or cross-links, are left out, as are the barriers to adding each molecule. The cell holds a whole number of molecules, so the density comes in steps of 0.70 per nm². A real layer has disorder and gaps that so small a cell can't show.", "Energies are electronic ones, extrapolated to no smearing, with no zero-point, thermal or entropy terms and no spin–orbit coupling. They hold for this slab and coverage, and the slab's size wasn't varied for this case.", "These are calculated steps on ideal slabs, and no forecast of whether or where a film grows, even where the methods agree. A rule that we built on such steps called 22 of 50 published cases of selective deposition rightly (44%), where always saying “no selectivity” gets 25."], "doubts": ["Some of these results are doubtful; see the notes after them."], "coverages": {"about": "An energy of adding is the equation's, for each molecule that was added since the row before, and is negative where that is favourable. Heights are those of each molecule's top atom above the clean face's four highest heavy atoms. The hidden share and the widest opening (a circle's diameter) are of the molecules' van der Waals spheres, seen from straight above. The spacing is the mean distance to the nearest molecule's foot. Charges are Bader's, for each molecule's largest fragment. All but the energies are r²SCAN+rVV10's.", "in_order": [{"molecules": 0, "per_nm2": 0.0, "protons_on_the_face": {"O–H": 8}, "dipole_e_Å": 0.01, "levels_from_the_vacuum_eV": {"highest_filled": -4.16, "lowest_empty": -3.01}}, {"molecules": 1, "per_nm2": 0.7, "bonds_to_the_face": {"C–O": {"for_each_molecule": 1.0, "mean_Å": 1.53}, "O–Cu": {"for_each_molecule": 1.0, "mean_Å": 1.82}}, "hydrogen_bonds": {"the face's O–H to its O": {"for_each_molecule": 1.0, "mean_Å": 2.27}}, "heights_Å": [3.9], "spacing_Å": 12.0, "hidden_share": 0.19, "widest_opening_Å": 10.4, "charge_e": -0.13, "protons_on_the_face": {"O–H": 8}, "dipole_e_Å": 0.09, "levels_from_the_vacuum_eV": {"highest_filled": -4.05, "lowest_empty": -2.91}}, {"molecules": 2, "per_nm2": 1.4, "bonds_to_the_face": {"C–O": {"for_each_molecule": 1.0, "mean_Å": 1.48}, "O–Cu": {"for_each_molecule": 1.0, "mean_Å": 1.83}}, "hydrogen_bonds": {"the face's O–H to its O": {"for_each_molecule": 0.5, "mean_Å": 1.72}}, "heights_Å": [4.3, 4.6], "spacing_Å": 4.1, "hidden_share": 0.36, "widest_opening_Å": 7.0, "charge_e": -0.09, "protons_on_the_face": {"O–H": 8}, "dipole_e_Å": -0.02, "levels_from_the_vacuum_eV": {"highest_filled": -4.2, "lowest_empty": -3.14}}, {"molecules": 3, "per_nm2": 2.1, "bonds_to_the_face": {"C–O": {"for_each_molecule": 1.0, "mean_Å": 1.48}, "O–Cu": {"for_each_molecule": 1.0, "mean_Å": 1.83}}, "hydrogen_bonds": {"the face's O–H to its O": {"for_each_molecule": 0.7, "mean_Å": 1.78}}, "heights_Å": [3.7, 4.3, 4.4], "spacing_Å": 4.5, "hidden_share": 0.54, "widest_opening_Å": 5.8, "charge_e": -0.1, "protons_on_the_face": {"O–H": 8}, "dipole_e_Å": 0.06, "levels_from_the_vacuum_eV": {"highest_filled": -4.08, "lowest_empty": -3.09}}, {"molecules": 4, "per_nm2": 2.8, "bonds_to_the_face": {"C–O": {"for_each_molecule": 1.0, "mean_Å": 1.46}, "O–Cu": {"for_each_molecule": 1.0, "mean_Å": 1.87}}, "hydrogen_bonds": {"the face's O–H to its O": {"for_each_molecule": 1.0, "mean_Å": 1.64}}, "heights_Å": [4.1, 4.1, 4.4, 4.4], "spacing_Å": 4.2, "hidden_share": 0.75, "widest_opening_Å": 2.3, "charge_e": -0.09, "protons_on_the_face": {"O–H": 8}, "dipole_e_Å": 0.08, "levels_from_the_vacuum_eV": {"highest_filled": -4.05, "lowest_empty": -3.14}}, {"molecules": 5, "per_nm2": 3.5, "bonds_to_the_face": {"C–O": {"for_each_molecule": 1.0, "mean_Å": 1.46}, "O–Cu": {"for_each_molecule": 1.0, "mean_Å": 1.85}}, "hydrogen_bonds": {"the face's O–H to its O": {"for_each_molecule": 1.0, "mean_Å": 1.64}}, "heights_Å": [3.8, 4.0, 4.2, 4.3, 4.4], "spacing_Å": 4.2, "hidden_share": 0.89, "widest_opening_Å": 1.7, "charge_e": -0.09, "protons_on_the_face": {"O–H": 8}, "dipole_e_Å": -0.05, "levels_from_the_vacuum_eV": {"highest_filled": -4.18, "lowest_empty": -3.31}}, {"molecules": 6, "per_nm2": 4.2, "bonds_to_the_face": {"C–O": {"for_each_molecule": 1.0, "mean_Å": 1.46}, "O–Cu": {"for_each_molecule": 1.2, "mean_Å": 1.91}}, "hydrogen_bonds": {"the face's O–H to its O": {"for_each_molecule": 0.8, "mean_Å": 1.56}}, "heights_Å": [4.1, 4.3, 4.7, 4.9, 5.4], "spacing_Å": 3.9, "hidden_share": 0.9, "widest_opening_Å": 2.0, "charge_e": -0.1, "protons_on_the_face": {"O–H": 8}, "dipole_e_Å": 0.14, "levels_from_the_vacuum_eV": {"highest_filled": -3.95, "lowest_empty": -3.06}}, {"molecules": 7, "per_nm2": 4.9, "bonds_to_the_face": {"C–O": {"for_each_molecule": 1.0, "mean_Å": 1.45}, "O–Cu": {"for_each_molecule": 1.0, "mean_Å": 1.87}}, "hydrogen_bonds": {"the face's O–H to its O": {"for_each_molecule": 0.9, "mean_Å": 1.52}}, "heights_Å": [4.0, 4.7, 5.0, 5.1, 5.1, 5.4, 5.7], "spacing_Å": 3.9, "hidden_share": 0.97, "widest_opening_Å": 1.0, "charge_e": -0.1, "protons_on_the_face": {"O–H": 8}, "dipole_e_Å": 0.03, "levels_from_the_vacuum_eV": {"highest_filled": -4.05, "lowest_empty": -3.26}}, {"molecules": 8, "is": "the full layer", "bonds_to_the_face": {"C–O": {"for_each_molecule": 1.0, "mean_Å": 1.45}, "O–Cu": {"for_each_molecule": 1.1, "mean_Å": 1.9}}, "hydrogen_bonds": {"the face's O–H to its O": {"for_each_molecule": 0.8, "mean_Å": 1.51}}, "heights_Å": [4.9, 5.2, 5.3, 5.3, 5.5, 5.5, 5.5], "spacing_Å": 3.7, "hidden_share": 0.99, "widest_opening_Å": 0.4, "charge_e": -0.1, "protons_on_the_face": {"O–H": 8}, "dipole_e_Å": 0.13, "levels_from_the_vacuum_eV": {"highest_filled": -3.8, "lowest_empty": -3.14}}]}, "full_layer": {"criterion": "By our own criterion the layer is full once further molecules would each gain over 0.5 eV less than the first, on average. That is the least limit that we use.", "molecules": 8, "beyond": "The search found no structure in which one more molecule kept this form on the face.", "count_by_each_method_among_the_listed_coverages": {"r²SCAN+rVV10": 8, "rev-vdW-DF2": 8, "optB88-vdW": 8, "HSE06-D3(BJ)": 8}}, "values": [{"quantity": "the energy of adding the first molecule"}, {"quantity": "the mean energy of adding a molecule, up to the full layer"}], "structure": {"about": "The full layer as r²SCAN+rVV10 relaxed it, in Å, without the hydrogens on carbon. The vacuum lies along +z.", "cell_in_the_plane": [[11.96, 0.0], [0.0, 11.96]], "molecules": ["C 10.28 6.46 19.65; C 10.01 6.14 18.18; C 8.64 6.61 17.73; C 8.30 6.28 16.28; O 8.73 5.03 15.90", "C 7.10 3.35 20.03; C 6.97 3.68 18.55; C 6.11 2.68 17.79; C 5.67 3.16 16.42; O 4.89 2.23 15.77", "C 4.03 12.44 19.83; C 3.06 12.86 18.74; C 3.13 11.98 17.50; C 2.08 12.34 16.46; O 1.76 11.31 15.62", "C 1.30 9.18 19.28; C 0.83 8.95 17.85; C -0.56 9.55 17.63; C -1.07 9.47 16.19; O -0.76 8.28 15.61", "C 6.29 9.05 19.50; C 5.43 9.45 18.31; C 5.77 8.67 17.04; C 4.88 9.02 15.85; O 4.96 8.05 14.86", "C 3.15 4.95 19.75; C 3.50 5.78 18.52; C 2.60 5.49 17.33; C 2.95 6.37 16.15; O 1.96 6.59 15.22", "C 9.15 11.99 19.90; C 9.18 12.51 18.47; C 8.39 11.59 17.56; C 8.17 12.01 16.11; O 7.60 10.96 15.44", "C -0.33 2.60 19.51; C 0.14 3.23 18.21; C -0.68 2.85 16.99; C -0.40 3.73 15.78; O -1.05 3.33 14.64"], "atoms_of_the_face_that_they_are_bonded_to": "Cu 2.46 7.89 13.99; Cu 1.15 5.04 13.96; Cu 6.21 7.83 13.46; Cu 2.54 10.68 14.06; Cu 5.43 1.44 14.18; Cu 9.08 4.51 14.09; Cu -0.18 7.80 13.89; Cu 8.33 10.08 14.03; Cu -0.35 1.87 13.71; O 4.13 5.79 15.49; O 5.19 10.30 15.32; O 2.48 13.50 15.69; O 6.81 3.41 15.55; O 8.86 7.30 15.43; O -0.61 10.61 15.42; O 9.36 12.48 15.44; O 1.02 3.80 15.53"}, "notes_on_the_results": {"doubts": ["By r²SCAN+rVV10 this form wouldn't be taken up in 100 s at 100 Pa and then stay for a second, between 100 and 300 °C, so the layer may not form.", "Its first molecule's energy is -0.27 eV in r²SCAN+rVV10, where the separate calculation of its reactions on the clean face gave -0.97, at another site or in another pose or cell."]}, "run_times": ["search for a layer's packing with the learned potential PET-MAD and D3(BJ), 9 runs (133 to 237 atoms): 456 to 994 s each on 32 vCPUs (AMD EPYC).", "r²SCAN+rVV10 relaxation, with the learned potential PET-MAD choosing the steps, 6 runs (120 to 224 atoms): 26 to 537 s each on 16 vCPUs (AMD EPYC, Intel Xeon).", "r²SCAN+rVV10 single point, with a search for lower electronic states, 12 runs (120 to 224 atoms): 171 to 935 s each on 16 vCPUs (AMD EPYC, Intel Xeon).", "anneals by molecular dynamics, and relaxations with a learned potential, and not DFT, 8 runs (133 to 224 atoms): 124 to 254 s each on one shared H100.", "r²SCAN+rVV10 start of a relaxation, with the learned potential PET-MAD choosing the steps, 38 runs (133 to 224 atoms): 83 to 1,092 s each on 16 vCPUs (AMD EPYC, Intel Xeon).", "r²SCAN+rVV10 relaxation of a molecule in the DFT code, with the learned potential PET-MAD choosing the steps (13 atoms): 26 s on 8 vCPUs (AMD EPYC).", "r²SCAN+rVV10 single point of a molecule in the DFT code, with a search for lower electronic states (13 atoms): 25 s on 8 vCPUs (AMD EPYC).", "search for a layer's weakest molecule with the learned potential PET-MAD and D3(BJ) (224 atoms): 290 s on 16 vCPUs (Intel Xeon).", "rev-vdW-DF2 single point, with a search for lower electronic states, 9 runs (120 to 224 atoms): 77 to 364 s each on 16 vCPUs (AMD EPYC, Intel Xeon).", "optB88-vdW single point, with a search for lower electronic states, 9 runs (120 to 224 atoms): 64 to 163 s each on 16 vCPUs (AMD EPYC, Intel Xeon).", "HSE06-D3(BJ) single point, with a search for lower electronic states (120 atoms): 25 s on one H100.", "HSE06-D3(BJ) single point, with a search for lower electronic states, 8 runs (133 to 224 atoms): 653 to 2,618 s each on 16 vCPUs (AMD EPYC, Intel Xeon).", "rev-vdW-DF2 single point of a molecule in the DFT code, with a search for lower electronic states (13 atoms): 36 s on 8 vCPUs (AMD EPYC).", "optB88-vdW single point of a molecule in the DFT code, with a search for lower electronic states (13 atoms): 39 s on 8 vCPUs (AMD EPYC).", "HSE06-D3(BJ) single point of a molecule in the DFT code, with a search for lower electronic states (13 atoms): 35 s on 8 vCPUs (Intel Xeon)."]}